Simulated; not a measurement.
{"formula": "NiSnAs", "space_group": "Pmn2_1", "property": "optical response and colour of a metal", "method": {"name": "r²SCAN", "program": "dft", "known_error": "In our tests on 21 metals, its reflectance near 633 nm missed the measured one by 4 percentage points in the median, but by 19 to 28 in copper, TiN and AuAl₂, and in an earlier test by 38 in VN."}, "notes": ["The spectrum is that of independent particles, without local fields or spin–orbit coupling. The free electrons' damping isn't calculated, but taken as 0.1 eV. The transitions between bands are smeared by 0.1 eV, and their lifetimes, which would smooth peaks and dips, are left out.", "A reflectance is a flat surface's at normal incidence, and the colour is that of its mirror reflection in daylight. They and ε are means over polarisations. The film is free-standing and has that mean ε, and the sunlight is AM1.5G. The sphere is far smaller than the wavelength, and a value for a range is a mean over photon energy.", "The lowest plasmon is taken as the first energy at which ε₁ rises through zero with an ε₂ under 2, or under 5 if that zero is sharp. The strongest peak of energy loss can lie far higher. Over 8 eV ε₁ often grazes zero, so the plasmon can be many eV wide, and another zero could have counted. Its energy hasn't been tested against measurement."], "values": {"unscreened_plasma_energy_of_free_electrons_eV": 4.86, "least_unscreened_plasma_energy_over_polarisations_eV": 3.03, "polarisation_of_plasmon_and_onset": "along a", "lowest_plasmon_eV": 17.07, "interband_onset_eV": null, "reflectance_percent": {"450 nm": 59, "550 nm": 60, "633 nm": 61, "650 nm": 60}, "permittivity_at_633_nm": {"ε1": 2.5, "ε2": 32}, "interband_ε2": {"0.5 eV": 22, "0.75 eV": 26, "1 eV": 23, "1.25 eV": 29, "1.5 eV": 36, "2 eV": 32, "3 eV": 23, "5 eV": 7.1}, "colour_CIELAB": {"L*": 82, "a*": 1, "b*": 1, "C*": 2}, "sunlight_absorbed_by_an_opaque_piece_percent": 39, "daylight_through_a_10_nm_film_percent": 15, "width_of_hyperbolic_range_eV": 0.0, "absorption_of_a_small_sphere_in_water_um2_per_um3": {"400 to 700 nm": 10, "700 to 1350 nm": 3.7}, "mean_interband_ε2_from_800_to_2500_nm": 27}, "structure": {"cell": {"a": 3.432, "b": 5.108, "c": 6.255}, "sites": [["Ni", "2a", 0, 0.2108, 0], ["Sn", "2a", 0, 0.4461, 0.3629], ["As", "2a", 0, 0.046, 0.6472]], "relaxed_in": "r²SCAN", "starting_structure": "a calculated one, made by putting other elements into a structure from the Materials Project or the Crystallography Open Database and relaxing it with the learned potential PET-OMat"}, "ground_state": {"method": "r²SCAN", "program": "dft", "energy_above_hull_meV_per_atom": 30, "magnetic_order": "none"}, "notes_on_the_results": {"notes": ["The free electrons' plasma energy is 4.86 eV (6.2 along a, 4.8 along b and 3.0 along c). The plasmon is given for light polarised along a, where the crystal conducts best. That polarisation's ε₁ first rises through zero at 1.17 eV, but with an ε₂ of 22 that is too damped to count as a plasmon. The lowest zero that is sharp, or has little loss, is the plasmon at 17.07 eV.", "Up to 8 eV, the mean ε₂ of the transitions between bands has a local peak of 36 at 1.6 eV. For light polarised along a, the ε₂ of the transitions between bands is already over 1 at 0.3 eV, the lowest energy that is looked at, so no onset is given. A clear window, in which it stays under 1 just above the plasmon, is looked for only where the plasmon lies under 5 eV.", "At 633 nm, by axis, ε is −5.9 + 29i along a, 3.2 + 34i along b and 10 + 33i along c. Depending on the polarisation, it reflects 63% along a, 61% along b and 58% along c, a contrast of 5 points.", "The absorption of a small sphere of it in water has no strong, clear peak between 0.5 and 5 eV, but rises to 75 μm² per μm³ by 5 eV. The sphere's plasmon needs ε₁ near −3.5 and a small ε₂.", "From 1.61 eV to 2.44 eV, ε₁ is negative for one polarisation and positive for another, and that is the widest of several such stretches. But to count as hyperbolic it has to be larger in size than ε₂ in both, and no such range is 0.05 eV wide. Within that stretch it comes nearest at 2.03 eV, where ε is −7.0 + 27i along a, 1.1 + 33i along b and 9.0 + 34i along c.", "The remaining notes are on the crystal's structure and ground state.", "The crystal lies 30 meV per atom above another structure of this formula, one from Alexandria in space group P2_1/c."]}, "run_times": {"this_property": ["r²SCAN single point with independent-particle optics (6 atoms, 540 k-points, 270-point k-mesh for the optics, 91 bands, k·p interpolation between the k-points): 63 s on 4 vCPUs (AMD EPYC)."]}}